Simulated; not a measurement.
{"formula": "FeRh9Zn2", "space_group": "P4/mmm", "property": "orbital make-up of the electronic states", "method": {"name": "r²SCAN, with Löwdin's projections of the states", "program": "our DFT code", "known_error": "In our tests on 61 crystals, our DFT code and VASP agreed within 0.05 eV on a centre and 1 point on a share nine times in ten, but another choice of orbitals often changes a share by 10 to 60% of itself, and typically moves a centre by 0.1 eV, or by 0.3 for an early metal's d and 0.7 for a metal's p."}, "notes": ["Our DFT code projects the states on free atoms' orbitals, made orthogonal by Löwdin's method, and our own script averages over energy, so counts and shares are approximate.", "A shell's centre is the mean energy of the middle 80% of its filled states, over all its element's atoms, and its marks are the means around their 10% and 90% points. Its count includes its share of the bonds, so a formally empty shell has one too.", "In our tests against measurement (in arXiv:1505.05245 and arXiv:2007.11150), r²SCAN put the d states of Zn and Cd 1.6 to 3.2 eV too high.", "Energies are from the Fermi level, and states are counted down to −12 eV, or −17 for Zn 3d. A shell may have gaps between its marks, so its centre is a mean and needn't be a level. Weight in a distant band can pull a mark far out, and the centre too.", "Densities of states are of both spins, and are converged to about 5%, except beside narrow peaks and in dips. Those at the Fermi level are averaged over about 0.1 eV, so beside a steep edge they take in its tail.", "The rest of the states lies in shells that aren't named, such as most elements' outer s, or in no orbital, as between the atoms. Most metals' empty p shells aren't projected on, so their neighbours' counts and shares take in part of that weight.", "The remaining notes are on the crystal's structure and ground state.", "r²SCAN puts the magnetic metals Cr, Fe and Co too low in energy beside many of their compounds, so one that has been made can seem unstable, most of all where that element is among its competing phases.", "r²SCAN can give a metal moments that are too large, or that the real one lacks, and can choose the wrong order."], "caution": "The crystal's structure or ground state is in some doubt; see the notes after the results.", "values": {"filled_shells": {"Fe 3d": {"electrons_per_atom": 6.4, "centre_eV": -3.6, "lower_mark_eV": -5.3, "upper_mark_eV": -1.0}, "Rh 4d": {"electrons_per_atom": 8.3, "centre_eV": -2.66, "lower_mark_eV": -5.0, "upper_mark_eV": -0.5}, "Zn 3d": {"electrons_per_atom": 10.0, "centre_eV": -7.1, "lower_mark_eV": -7.3, "upper_mark_eV": -6.2}}, "states_at_the_fermi_level_per_eV_per_atom": 1.0, "mean_states_per_eV_per_atom_in_ranges_from_the_fermi_level": {"−1.5 to 0 eV": 1.45, "−0.3 to 0 eV": 1.18, "0 to 0.3 eV": 0.84, "0 to 1.5 eV": 0.84}, "shares_at_the_fermi_level_percent": {"Rh 4d": 85, "Fe 3d": 4, "the rest": 11}, "states_at_the_fermi_level_per_eV_per_atom_of_its_element": {"Fe 3d": 0.47, "Rh 4d": 1.13, "Zn 3d": 0.026}}, "structure": {"cell": {"a": 3.789, "c": 11.36}, "sites": [["Fe", "1a", 0, 0, 0], ["Rh", "1c", 0.5, 0.5, 0], ["Rh", "2e", 0, 0.5, 0.5], ["Rh", "2h", 0.5, 0.5, 0.3321], ["Rh", "4i", 0, 0.5, 0.1643], ["Zn", "2g", 0, 0, 0.3332]], "relaxed_in": "r²SCAN", "starting_structure": "a calculated one from the Alexandria database"}, "ground_state": {"method": "r²SCAN", "program": "our DFT code", "energy_above_hull_meV_per_atom": 80, "magnetic_order": "ferromagnetic", "kind_of_order_is_decided_in_this_method": false}, "notes_on_the_results": {"notes": ["Within 1.5 eV of the Fermi level the density of states, per eV and atom and averaged over about 0.1 eV, is highest (1.96) at −0.75 eV. It stays above half of that from −1.73 to +0.03 eV, which reaches beyond those 1.5 eV. Within 1.5 eV of the Fermi level it is lowest (0.71) at +0.50 eV.", "The remaining notes are on the crystal's structure and ground state.", "The magnetic order is undecided, since the lowest states are too close to rank with confidence."]}, "run_times": {"this_property": ["Our DFT code, r²SCAN single point with density of states (12 atoms, 243 k-points, 1,734-point k-mesh for the density of states, spin-polarised): 28 s on 16 vCPUs (AMD EPYC)."]}}